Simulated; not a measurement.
{"formula": "Sr5Al2Sb6", "space_group": "Pnma", "property": "point defect", "of": {"defect": "Sn on Sb's site", "site": ["Sb", "4c", 0.5018, 0.25, 0.9095]}, "method": {"name": "HSE06 supercell at one k-point, with the atoms held where r²SCAN+rVV10 left them after a search in PBEsol, and corrected for its size", "program": "VASP 6.6.1, with our DFT code for the band gap and the permittivities, and pydefect 0.10.1 for the correction"}, "notes": ["Only the nearest neighbours are listed, so longer bonds may be left out.", "The remaining notes are on the crystal's structure and ground state.", "Without spin–orbit coupling, a narrow gap in r²SCAN+rVV10 of a compound of Sb, Te, Hg or Tl can be too wide as well as too narrow."], "caution": "Some of these results are doubtful; see the notes after them.", "structure": {"cell": {"a": 12.142, "b": 10.366, "c": 13.404}, "sites": [["Sr", "4c", 0.1618, 0.25, 0.1862], ["Sr", "8d", 0.0804, 0.0257, 0.763], ["Sr", "8d", 0.1688, 0.0212, 0.4648], ["Al", "4c", 0.3114, 0.25, 0.799], ["Al", "4c", 0.4216, 0.25, 0.5665], ["Sb", "4c", 0.1491, 0.25, 0.9359], ["Sb", "4c", 0.3549, 0.25, 0.3779], ["Sb", "4c", 0.4542, 0.25, 0.1213], ["Sb", "4c", 0.5018, 0.25, 0.9095], ["Sb", "8d", 0.1731, 0.5557, 0.1703]], "relaxed_in": "r²SCAN+rVV10", "starting_structure": "a calculated one from the Materials Project"}, "values": {"host_band_gap_eV": 1.29, "stable_charges": [0, -1], "transition_levels": [{"charges": "0/-1", "above_valence_band_eV": 0.28, "below_conduction_band_eV": 1.01}]}, "ground_state": {"method": "r²SCAN+rVV10", "program": "our DFT code", "energy_above_hull_meV_per_atom": 0, "magnetic_order": "none"}, "notes_on_the_results": {"notes": ["Charges from +3 to −1 were calculated, in a supercell of 52 atoms whose images lie 10.4 Å apart. There, at one mean-value k-point, away from Γ, VASP relaxed 16 defect structures with PBEsol, and then, with r²SCAN+rVV10, the best at each charge that the defect held. A relaxation stops, often at its first step in the second functional, once it is predicted to gain under 4 meV more in the first or 8 meV in the second, and that gain is counted. One that runs out of steps may have up to 50 meV left. The size correction (after Kumagai and Oba) uses a static permittivity of 16 to 21 by axis. Of three sites it is on the one that is lowest at a charge of −1, by 0.11 and 0.37 eV in PBEsol. Its other charges were started only there, and on another site its levels may differ. Of the five sites that Sb has, only three were calculated.", "VASP then ran HSE06 on five of the defect's structures and on the perfect cell, with the atoms held. Those are the states that were stable in r²SCAN or might become so, and the hybrid hasn't tested any other charge. The valence-band top is the perfect cell's highest level, moved by r²SCAN's step from its k-point to the true top, and the gap of 1.3 eV is HSE06's by our DFT code. These values leave out spin–orbit coupling, which narrows the ground state's gap by 0.07 eV.", "As the Fermi level rises through the gap, the defect's charge goes from 0 to −1. (0/−1) lies 0.28 eV above the valence-band top and 1.01 eV below the conduction-band bottom. No positive state was found to be stable in the gap (though the crossing (+1/0) lies only 0.11 eV inside the valence band).", "Counting from the valence-band top, the study from r²SCAN+rVV10's energies, in the same gap, has (0/−1) at 0.28 eV.", "At a charge of −1, it has 1 Al at 2.74 Å and 1 Sb at 2.87 Å, where Sb had 1 Al at 2.75 Å and 1 Sb at 2.90 Å. At a charge of 0, with one unpaired electron and 39% of the atoms' spin on one Sn, it has 1 Al at 2.76 Å and 1 Sb at 2.83 Å, where Sb had 1 Al at 2.75 Å and 1 Sb at 2.90 Å.", "Another form of this crystal is 2 meV per atom lower, so this one may be unstable to a distortion that this supercell can't hold."], "on_the_method": {"known_error": "Only two deep acceptors' levels were checked, which were 0.06 and 0.13 eV deeper than measured."}}, "run_times": {"this_property": ["Our DFT code, r²SCAN single point, 2 runs (52 atoms): 15 s (8 k-points) and 30 s (24 k-points) on 16 vCPUs (AMD EPYC).", "Our DFT code, r²SCAN single point with band energies, 4 runs (52 atoms): from 29 s (3×3×3 k-mesh, bands at 4 k-points) to 73 s (8 k-points, bands at 43 k-points) on 16 vCPUs (AMD EPYC), summing to 3.2 min.", "Our DFT code, HSE06 single point with band energies (52 atoms, 4 k-points, bands at 2 k-points): 38 min on 32 vCPUs (AMD EPYC).", "Our DFT code, r²SCAN DFPT Γ-point phonons, permittivity and Born charges with their ground state (52 atoms, 3×3×3 k-mesh, further k-points of its own for the field's response): 17 min on 16 vCPUs (AMD EPYC).", "pydefect, finite-size charge corrections, 32 runs: 2 to 4 s each on 4 vCPUs (AMD EPYC), summing to 86 s.", "Its runs, timed or not, include those on the perfect crystal, and the semilocal search for the defect's structures."]}}